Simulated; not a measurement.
{"formula": "Ag2CdSnSeS3", "space_group": "Cm", "property": "phonon spectrum", "method": {"name": "harmonic phonons by finite displacements in r²SCAN+rVV10", "program": "The DFT code for the forces and phonopy 4.13 for the dynamical matrices, with our own scripts for the force constants, their interpolation and the sums", "known_error": "In our tests of r²SCAN on insulators without moments, the highest optical frequency at Γ, without any longitudinal shift, was typically 1.3% from the measured one (91 crystals) and the entropy at 298 K 1.2% (62), with nine in ten within about 6 and 4%, but one soft polar mode was 30% too low. Those tests had phonopy's usual interpolation, and not this one, which hasn't been tested against measurement. It's least sure for the softest sound waves, which it can make too stiff or too soft, and so for the displacements, above all in layers, chains or molecules."}, "notes": ["The force constants are from frozen waves at 6 distinct wavevectors, on a superlattice that is at least 11 Å across.", "The LO–TO splitting is from Born charges and ε∞ found by perturbation theory with r²SCAN.", "The optical frequencies at Γ are without the shift of the longitudinal modes.", "The sums over the modes are given whether or not the crystal survives to each temperature, and leave out anharmonicity and thermal expansion.", "An instability between the calculated wavevectors could be missed, as could a weak one to a uniform strain.", "The Debye temperature is that of a Debye spectrum with the same mean frequency, and can lie far from the usual one, which rests on the sound waves.", "Wavevectors q are in the reciprocal axes of the conventional cell.", "The values leave out spin–orbit coupling.", "The remaining notes are on the crystal's structure and ground state.", "r²SCAN+rVV10 puts Cu's and Ag's filled d levels too high, so such a compound's gap is typically 0.6 to 1.1 eV too narrow, and can close."], "values": {"has_imaginary_modes": false, "highest_frequency_cm-1": 353, "optical_frequencies_at_gamma_cm-1": [27, 31, 40, 53, 60, 63, 109, 126, 130, 146, 172, 211, 215, 225, 249, 258, 261, 269, 323, 325, 337], "highest_longitudinal_frequency_at_gamma_cm-1": 353, "frequencies_at_zone_boundary_cm-1": {"q = (0, 0, 1/2)": [17, 24, 26, 36, 38, 48, 53, 56, 89, 94, 126, 130, 147, 173, 217, 224, 227, 244, 256, 266, 268, 324, 327, 348], "q = (1/2, 1/2, 1/2)": [18, 29, 33, 36, 51, 53, 65, 71, 98, 102, 108, 122, 150, 172, 218, 226, 235, 241, 245, 266, 271, 323, 337, 343], "q = (1, 0, 1/2)": [19, 29, 30, 32, 39, 42, 51, 58, 97, 108, 122, 128, 145, 172, 211, 223, 223, 247, 251, 263, 272, 323, 330, 342], "q = (1/2, 1/2, 0)": [20, 27, 34, 39, 47, 55, 66, 70, 96, 100, 113, 122, 150, 172, 218, 223, 236, 240, 247, 268, 270, 324, 337, 341], "q = (1, 0, 0)": [20, 29, 34, 35, 36, 40, 49, 57, 97, 108, 119, 128, 144, 170, 216, 223, 226, 248, 251, 263, 269, 325, 330, 343]}, "dispersion_cm-1": {"(ζ, 0, 0)": {"ζ = 0": [0, 0, 0, 27, 31, 40, 53, 60, 63, 111, 126, 130, 146, 175, 215, 221, 228, 249, 261, 263, 275, 323, 333, 337], "ζ = 1/4*": [15, 18, 30, 36, 37, 45, 56, 58, 65, 109, 127, 127, 146, 174, 217, 223, 230, 247, 256, 264, 273, 324, 334, 338], "ζ = 1/2*": [20, 26, 30, 36, 38, 54, 57, 64, 88, 104, 121, 126, 145, 172, 220, 221, 240, 241, 248, 263, 270, 325, 334, 339], "ζ = 3/4*": [19, 29, 29, 36, 41, 48, 54, 57, 97, 106, 122, 124, 144, 170, 220, 223, 226, 247, 250, 262, 269, 325, 332, 342], "ζ = 1": [20, 29, 34, 35, 36, 40, 49, 57, 97, 108, 119, 128, 144, 170, 216, 223, 226, 248, 251, 263, 269, 325, 330, 343]}, "(0, ζ, 0)": {"ζ = 0": [0, 0, 0, 27, 31, 40, 53, 60, 63, 109, 129, 130, 150, 172, 211, 221, 225, 257, 258, 263, 269, 325, 337, 344], "ζ = 1/4*": [14, 21, 25, 32, 40, 44, 52, 57, 67, 109, 124, 130, 150, 172, 212, 220, 227, 247, 261, 266, 269, 324, 337, 345], "ζ = 1/2*": [23, 28, 34, 37, 42, 47, 52, 68, 80, 109, 114, 130, 150, 172, 215, 220, 227, 241, 259, 268, 269, 322, 335, 345], "ζ = 3/4*": [24, 28, 34, 36, 42, 45, 52, 58, 95, 109, 113, 130, 146, 170, 216, 222, 227, 243, 256, 265, 269, 322, 333, 344], "ζ = 1": [20, 29, 34, 35, 36, 40, 49, 57, 97, 108, 119, 128, 144, 170, 216, 223, 226, 248, 251, 263, 269, 325, 330, 343]}, "(0, 0, ζ)": {"ζ = 0": [0, 0, 0, 27, 31, 40, 54, 60, 63, 111, 126, 131, 146, 173, 212, 215, 226, 249, 261, 268, 271, 323, 326, 348], "ζ = 1/8*": [10, 10, 25, 28, 32, 38, 53, 58, 62, 111, 127, 130, 146, 173, 213, 216, 225, 248, 260, 268, 270, 323, 326, 348], "ζ = 1/4*": [18, 19, 29, 33, 35, 48, 52, 56, 62, 109, 128, 128, 146, 173, 214, 220, 225, 247, 259, 268, 269, 323, 326, 348], "ζ = 3/8*": [21, 23, 25, 35, 37, 48, 54, 56, 75, 103, 127, 130, 147, 173, 216, 224, 225, 245, 257, 267, 268, 324, 327, 348], "ζ = 1/2": [17, 24, 26, 36, 38, 48, 53, 56, 89, 94, 126, 130, 147, 173, 217, 224, 227, 244, 256, 266, 268, 324, 327, 348]}}, "density_of_states": {"bin_width_cm-1": 20, "percent_of_modes": [3, 14, 13, 5, 3, 6, 6, 4, 4, 0, 4, 9, 8, 8, 0, 0, 9, 4]}, "mean_frequency_cm-1": 158, "mean_frequency_by_element_cm-1": {"Ag": 69, "Cd": 94, "Sn": 142, "Se": 145, "S": 248}, "debye_temperature_of_the_mean_frequency_K": 302, "widest_gap_cm-1": 46, "branch_groups": [{"branches": 12, "range_cm-1": [0, 132], "kinetic_energy_percent": {"Ag": 45, "Cd": 21, "Sn": 18}}, {"branches": 1, "range_cm-1": [144, 151], "kinetic_energy_percent": {"Se": 74, "Ag": 19}}, {"branches": 1, "range_cm-1": [170, 180], "kinetic_energy_percent": {"Se": 68, "Cd": 26}}, {"branches": 7, "range_cm-1": [211, 275], "kinetic_energy_percent": {"S": 77}}, {"branches": 3, "range_cm-1": [321, 353], "kinetic_energy_percent": {"S": 84, "Sn": 15}}], "zero_point_energy_meV_per_atom": 29.3, "vibrational_free_energy_meV_per_atom": {"50 K": 27, "100 K": 20, "200 K": -6, "298 K": -43, "600 K": -199, "1000 K": -465}, "vibrational_entropy_J_per_K_mol_atoms": {"50 K": 9.1, "100 K": 18.2, "200 K": 31.5, "298 K": 40.5, "600 K": 57.4, "1000 K": 70.0}, "isochoric_heat_capacity_J_per_K_mol_atoms": {"50 K": 10.1, "100 K": 16.3, "200 K": 21.7, "298 K": 23.3, "600 K": 24.5, "1000 K": 24.8}, "isochoric_specific_heat_at_298_K_J_per_g_K": 0.3, "mean_on_site_force_constant_N_per_m": {"Ag": 50, "Cd": 87, "Sn": 209, "Se": 117, "S": 129}, "rms_displacement_along_one_axis_at_298_K_Å": {"Ag": 0.231, "Cd": 0.159, "Sn": 0.12, "Se": 0.164, "S": 0.15}, "rms_displacement_along_one_axis_at_0_K_Å": {"Ag": 0.061, "Cd": 0.05, "Sn": 0.041, "Se": 0.05, "S": 0.057}, "rms_displacement_by_axis_at_298_K_Å": {"Ag": {"a": 0.217, "b": 0.261, "c": 0.211}, "Cd": {"a": 0.152, "b": 0.146, "c": 0.168}, "Sn": {"a": 0.121, "b": 0.118, "c": 0.122}, "Se": {"a": 0.131, "b": 0.213, "c": 0.146}, "S": {"a": 0.161, "b": 0.146, "c": 0.144}}}, "structure": {"cell": {"a": 8.214, "b": 8.092, "c": 7.252, "beta": 124.16}, "sites": [["Ag", "4b", 0, 0.2295, 0], ["Cd", "2a", 0.4849, 0, 0.481], ["Sn", "2a", 0.9853, 0, 0.4856], ["Se", "2a", 0.3576, 0, 0.7452], ["S", "2a", 0.8603, 0, 0.7182], ["S", "4b", 0.3681, 0.261, 0.2417]], "relaxed_in": "r²SCAN+rVV10", "starting_structure": "a calculated one from the Open Quantum Materials Database"}, "ground_state": {"method": "r²SCAN+rVV10", "program": "dft", "energy_above_hull_meV_per_atom": 23, "magnetic_order": "none"}, "notes_on_the_results": {"notes": ["For the interpolation, each force constant, apart from the dipoles' part, which is summed by Ewald's method, is shared among its pair's periodic images, with weights that fall as the seventh power of their distance, and the shares are then adjusted to meet Born and Huang's conditions of rotational invariance and zero stress. That leaves the modes at the superlattice's own wavevectors as they were calculated.", "The zone's boundary is listed only where a wave doubles the cell. The softest mode there has 81% of its kinetic energy on Ag. Ag moves furthest.", "The dispersion's lines are in the reciprocal axes of the conventional cell, and run from Γ up to the wave that doubles the primitive cell. A point with * is interpolated, which is least sure for the lowest branches, and can make a real mode imaginary, or an imaginary one real. At ζ = 0 the longitudinal modes have their shift for that direction."]}, "run_times": {"this_property": ["r²SCAN+rVV10 single point, 121 runs: from 18 s (8 atoms, 256 k-points) to 51 s (16 atoms, 128 k-points) on 16 vCPUs, summing to 64 min.", "r²SCAN DFPT permittivity and Born charges with their ground state (8 atoms, 180 k-points, further k-points of its own for the field's response): 99 s on 16 vCPUs (AMD EPYC).", "phonopy, phonon spectrum and thermal properties from given force constants (8 atoms): 3 s on 4 vCPUs (Intel Xeon).", "phonopy, phonon spectrum and thermal properties from given force constants (8 atoms): 16 s on 1 vCPU (Intel Xeon).", "phonopy, phonon density of states from given force constants (8 atoms): 6 s on 1 vCPU (Intel Xeon).", "phonopy, phonon dispersion from given force constants (8 atoms): 1 s on 1 vCPU (Intel Xeon).", "Together these used 18 vCPU-hours."]}}